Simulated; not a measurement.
{"step": "O–H → H on another O, sought towards the channel's middle, in a cell of charge +1", "site": "one of the stack's own O atoms", "place": "6.4 Å into the amorphous InGaZn₄O₇ from interface 1, amorphous InGaZn₄O₇ under amorphous Al₂O₃", "stack": "amorphous Al₂O₃ on amorphous InGaZn₄O₇", "series": ["a proton's hop in amorphous InGaZn₄O₇, towards the channel's middle, in a stack of amorphous Al₂O₃ on amorphous InGaZn₄O₇, by its depth at interface 1, amorphous InGaZn₄O₇ under amorphous Al₂O₃"], "model": "The clean cell has 273 atoms and is 11.0 × 11.0 Å in the plane. It repeats 14 Å of amorphous InGaZn₄O₇ and 11 Å of amorphous Al₂O₃, with no vacuum. The periodic stack has 14 Å of amorphous InGaZn₄O₇ and 11 Å of amorphous Al₂O₃, with two abrupt interfaces and no hydrogen. Both glasses were melted and quenched together, with walls to keep their cations from mixing, on the learned potential NEP89, and then annealed on the learned potential PET-MAD, while a restraint kept the layers from polarising along the normal. This one was chosen from 10 that r²SCAN relaxed, by their energies, gaps, built-in fields and odd coordinations. r²SCAN aged it by keeping whichever of 490 local disturbances lowered it, and relaxed its atoms and its period at a fixed area. The disorder of so small a cell leaves a built-in field of about 0.6 V/nm in the amorphous Al₂O₃, in r²SCAN. It is one model of many possible local structures.", "method": "Plane-wave PAW DFT in our DFT code, with waves that fade out about a cutoff of 510 eV and end at 561, the one k-point (¼, ¼, ¼) and 0.01 eV of Gaussian smearing. A model of springs sketched routes for this step, with its possible partners and the sides from which they meet. A learned potential followed those, and proposed 3 routes. The meta-GGA r²SCAN took a single point at each one's top, and relaxed the ends of each, with all atoms free in a fixed lattice. It ran a climbing-image nudged elastic band of five inner images on 2 of them, and the one with about the lowest top is given, with a preference for the named bonds and for low ends. That path dipped under an end, so it was run again from the dip. The screened hybrid HSE06 then relaxed that route's ends and band again. The values in the double range-separated hybrid HISS are single points on HSE06's structures. A charge's periodic images are removed by this study's own solution of Komsa and Pasquarello's model for layered dielectrics. A band edge is the bulk's in the same functional, lined up by the potential in its layer. Every functional's start, top and end were solved with a search for lower electronic states. This is one step at one site of one model, and another mechanism can be lower. The energies have no vibrations, tunnelling or temperature.", "known_errors": "Against 10 measured activation energies of H₂'s reaction with dangling bonds and of the H's loss, with zero-point terms, HSE06 was 0.35 eV off on average (16% of their size). That missed our marks, but beat predicting no change between like cases. The others' mean misses were: HISS 0.36 eV (17%), r²SCAN 0.39 eV (18%). At the Si and Ge of a channel, its barriers counted from H₂ in the gas were on average 0.33 eV too low (21%), and its energies to free an H atom 0.48 eV too high (18%). Some of the measured barriers count from H₂ dissolved in the oxide, which could move that first error by 0.1 eV (6%) either way. Those are all in Si, SiGe, SiC or SiO₂, and no other material's, passivant's or step's energy was checked. In 162 cases drawn at random, a wider search from another seed found a top over 0.1 eV lower in r²SCAN for 11, by up to 1.05 eV (65% of its barrier). In 124 cases, VASP's r²SCAN barrier on the same structures differed by 0.01 eV on average (0.9%).", "notes": ["In r²SCAN another route's end, with the products placed otherwise, lies 0.19 eV under this one's, so the barrier from there is that much higher.", "The two paths differ in whether In14–O81 changes, so some of the functionals' spread may come from that."], "conventions": "The reaction energy is the end's less the start's. Each is this route's own local minimum, with the reactants or the products side by side, and their lowest form can lie well under it. Atoms keep their numbers in the clean stack, but for added ones and the site's own H, which follow those, and z runs across the layers. Each near atom is given in one periodic image, so a bond may cross the cell's edge. An IAO charge is an atom's charge in our DFT code's intrinsic atomic orbitals. This thin cell's gap is wider than the bulk's, so it can hold a carrier on atoms that it would leave in a thick layer.", "bonds_in_HSE06": {"broken": ["Ga11–O139", "Ga11–O200", "In14–O81", "Zn33–O85", "O90–H274"], "formed": ["Ga11–O90", "O200–H274"]}, "barrier_eV": {"HSE06": 0.56, "HISS": 0.6, "r²SCAN": 0.55}, "reverse_barrier_eV": {"HSE06": 0.39, "HISS": 0.38, "r²SCAN": 0.48}, "reaction_energy_eV": {"HSE06": 0.17, "HISS": 0.22, "r²SCAN": 0.07}, "agreement_of_the_functionals": {"spread_of_the_barrier": "0.05 eV, or 9% of HSE06's barrier", "all_give_the_reaction_energy_one_sign": true}, "paths": {"HSE06": {"distance_along_it_angstrom": [0.0, 0.56, 1.1, 1.88, 2.52, 3.22, 3.92], "uncorrected_energy_eV": [0.0, 0.11, 0.57, 0.37, 0.4, 0.22, 0.13], "lengths_angstrom": {"Ga11–O90": [3.09, 2.94, 2.86, 2.88, 2.35, 1.95, 1.91], "Ga11–O139": [1.92, 1.94, 1.95, 1.97, 2.15, 2.95, 3.37], "Ga11–O200": [1.91, 1.92, 1.98, 2.08, 2.11, 2.28, 2.47], "In14–O81": [2.4, 2.51, 2.67, 2.79, 2.93, 2.87, 2.72], "Zn33–O85": [2.17, 2.19, 2.2, 2.25, 2.28, 2.41, 2.57], "O90–H274": [0.97, 0.99, 1.37, 2.22, 2.26, 2.35, 2.41], "O200–H274": [1.9, 1.63, 1.09, 0.97, 0.97, 0.97, 0.97]}}, "r²SCAN": {"distance_along_it_angstrom": [0.0, 0.57, 1.1, 1.84, 2.43, 3.08, 3.85], "uncorrected_energy_eV": [0.0, 0.11, 0.56, 0.35, 0.34, 0.15, 0.04], "lengths_angstrom": {"Ga11–O90": [3.06, 2.92, 2.85, 2.84, 2.34, 1.95, 1.91], "Ga11–O139": [1.93, 1.95, 1.96, 1.99, 2.16, 2.9, 3.41], "Ga11–O200": [1.91, 1.93, 1.99, 2.08, 2.11, 2.27, 2.44], "Zn33–O85": [2.18, 2.2, 2.22, 2.25, 2.28, 2.39, 2.52], "O90–H274": [0.97, 1.0, 1.39, 2.2, 2.3, 2.39, 2.43], "O200–H274": [1.93, 1.64, 1.1, 0.97, 0.97, 0.97, 0.97]}}}, "hydrogen's_vibrations_in_r²SCAN": {"moving_atoms_with_all_others_held": ["H274"], "harmonic_modes_per_cm": {"start": [683, 970, 3469], "top": ["165i", 1316, 1802], "end": [599, 1025, 3466]}, "zero_point_energy_to_add_eV": {"barrier": {"H": -0.124, "D": -0.088}, "reverse_barrier": {"H": -0.122, "D": -0.086}, "reaction_energy": {"H": -0.002, "D": -0.001}}}, "rates": {"about": "Estimates as (kT/h) exp(−barrier/kT), with any zero-point term above, and with no entropy or tunnelling. They are for atoms that already lie as at that end, so the supply of a reactant isn't in them. A barrier under 0.15 eV has none, nor has a path with no top between its ends, or an end that is held or that lies over a dip. The isotope ratio is from the harmonic partition functions of the modes above. An error of 0.1 eV is a factor of 18 at 125 °C, and of 6 at 400 °C.", "forward at 125 °C": {"log10_per_second": {"HSE06": 7.4, "HISS": 6.9, "r²SCAN": 7.5}, "spread_in_decades": 0.6, "rate_over_that_with_D_for_every_moving_H": 3.3}, "forward at 400 °C": {"log10_per_second": {"HSE06": 9.9, "HISS": 9.6, "r²SCAN": 10.0}, "spread_in_decades": 0.4, "rate_over_that_with_D_for_every_moving_H": 2.2}, "reverse at 125 °C": {"log10_per_second": {"HSE06": 9.5, "HISS": 9.7, "r²SCAN": 8.4}, "spread_in_decades": 1.3, "rate_over_that_with_D_for_every_moving_H": 3.3}, "reverse at 400 °C": {"log10_per_second": {"HSE06": 11.1, "HISS": 11.2, "r²SCAN": 10.5}, "spread_in_decades": 0.7, "rate_over_that_with_D_for_every_moving_H": 2.2}}, "electrons_in_HSE06": {"gap of amorphous InGaZn₄O₇, eV": 2.47, "start": {"iao_charges": {"H274": 0.37, "O90": -0.84, "O200": -0.84}}, "top": {"iao_charges": {"H274": 0.36, "O90": -0.93, "O200": -0.77}}, "end": {"iao_charges": {"H274": 0.37, "O90": -0.93, "O200": -0.74}}}, "ends_in_HSE06": {"start": [{"atom": "H274", "bonds_angstrom": {"O90": 0.97}}, {"atom": "O90", "bonds_angstrom": {"H274": 0.97, "In14": 2.179, "In12": 2.237}, "bond_angles_degrees": [89.5, 95.2, 123.5]}, {"atom": "O200", "bonds_angstrom": {"Ga6": 1.858, "Ga11": 1.908, "In12": 2.171}, "bond_angles_degrees": [103.1, 117.8, 129.2]}], "end": [{"atom": "H274", "bonds_angstrom": {"O200": 0.966}}, {"atom": "O90", "bonds_angstrom": {"Ga11": 1.909, "In14": 2.251, "Zn55": 2.297, "In12": 2.313}, "bond_angles_degrees": [87.5, 88.3, 97.8, 104.7, 125.0, 136.0]}, {"atom": "O200", "bonds_angstrom": {"H274": 0.966, "Ga6": 1.9, "In12": 2.232}, "bond_angles_degrees": [108.7, 111.1, 134.1]}]}, "near_atoms_in_HSE06_angstrom": {"start": {"H274": [-0.27, -0.45, 0.57], "O200": [0.29, 0.21, -1.12], "O90": [0.3, -0.87, 1.24], "In12": [2.07, -0.44, -0.06], "Ga11": [-0.5, -1.43, -1.69], "In14": [-0.32, 0.43, 2.88], "Ga6": [0.05, 1.71, -2.19], "O85": [-2.29, -0.99, -1.34], "O138": [-1.79, 1.34, 1.75], "O108": [1.43, -2.11, -1.62], "Zn65": [-1.92, 2.46, 0.19], "Zn54": [-3.2, -0.23, 0.45], "O92": [-0.9, 3.09, -1.37], "Zn64": [-1.26, -2.67, 2.2], "Zn47": [1.92, -0.54, -3.14], "O110": [1.7, 2.81, -1.93], "O260": [-1.66, 1.29, -3.13], "O139": [-0.08, -1.53, -3.56], "O105": [2.97, -2.19, 0.78], "Zn55": [1.81, -2.62, 2.39], "O75": [0.93, 1.09, -3.85], "O219": [-1.06, -1.27, 3.79], "Zn33": [-3.34, 0.63, -2.33], "O249": [1.92, -1.2, 3.66], "O88": [0.27, -3.77, 2.59], "O81": [-1.24, 1.91, 4.51]}, "top, those over 0.1 Å from the start": {"H274": [0.0, 0.0, 0.0], "O200": [0.19, 0.27, -1.04], "O90": [0.33, -0.81, 1.06], "In12": [2.17, -0.54, 0.03], "Ga11": [-0.49, -1.51, -1.59], "In14": [-0.27, 0.39, 2.67], "O108": [1.4, -2.1, -1.46], "Zn64": [-1.22, -2.61, 2.11], "O139": [-0.02, -1.52, -3.48], "O105": [3.07, -2.27, 0.82]}, "end, those over 0.1 Å from the start": {"H274": [-0.33, 0.71, -0.13], "O200": [0.32, 0.56, -0.83], "O90": [0.25, -1.32, 1.04], "Ga11": [-0.44, -1.79, -0.68], "In14": [-0.24, 0.21, 2.62], "Ga6": [0.02, 1.81, -2.22], "O85": [-2.07, -1.04, -1.06], "O138": [-1.72, 1.25, 1.59], "O108": [1.3, -2.03, -1.47], "Zn65": [-1.99, 2.54, 0.16], "O92": [-0.97, 3.18, -1.43], "Zn64": [-1.34, -2.75, 2.27], "Zn47": [1.88, -0.59, -3.24], "O139": [0.26, -1.61, -3.97], "Zn55": [1.68, -2.62, 2.29], "Zn33": [-3.4, 0.73, -2.37], "O249": [1.85, -1.18, 3.57], "O88": [0.21, -3.86, 2.63]}}, "other_routes_in_r²SCAN": ["Its top lies 0.40 eV over the given one's."], "run_times": ["r²SCAN relaxation in our DFT code (273 atoms): 41 s on 16 vCPUs (AMD EPYC).", "r²SCAN single point with a search for lower states in our DFT code, 4 runs (273 to 274 atoms): 156 to 223 s each on 16 vCPUs (AMD EPYC).", "sketches of the reaction's routes from a model of springs: 4 s on 2 vCPUs (AMD EPYC).", "searches for saddles and their ends with a learned potential, and not DFT (274 atoms): 16 s on one shared H100.", "r²SCAN single point in our DFT code, 3 runs (274 atoms): 59 to 67 s each on 16 vCPUs (AMD EPYC).", "r²SCAN relaxation of a reaction's end in our DFT code, 8 runs (274 atoms): 127 to 171 s each on 16 vCPUs (AMD EPYC).", "r²SCAN elastic band in our DFT code, 3 runs (274 atoms): 865 to 1,192 s each on 16 vCPUs (AMD EPYC).", "HSE06 relaxation in our DFT code (273 atoms): 400 s on 16 vCPUs (AMD EPYC).", "HSE06 single point with a search for lower states in our DFT code (273 atoms): 607 s on 32 vCPUs (AMD EPYC).", "HSE06 relaxation of a reaction's end in our DFT code, 2 runs (274 atoms): 18 to 19 s each on one H200.", "HSE06 elastic band in our DFT code (274 atoms): 90 s on one H200.", "HSE06 single point with a search for lower states in our DFT code, 3 runs (274 atoms): 35 to 39 s each on one H200.", "HISS single point with a search for lower states in our DFT code, 3 runs (274 atoms): 51 to 67 s each on one H200.", "HISS single point with a search for lower states in our DFT code (273 atoms): 625 s on 32 vCPUs (AMD EPYC).", "r²SCAN displacements of hydrogen in our DFT code, 3 runs (274 atoms): 232 to 236 s each on 16 vCPUs (AMD EPYC)."]}